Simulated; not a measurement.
{"formula": "La3AgAu", "space_group": "Cmcm", "property": "magnetic moments under pressure", "method": {"name": "r²SCAN, from cells of slightly less and more volume with the shape and atoms relaxed, at 0 K", "program": "dft", "known_error": "In our tests of r²SCAN on three strongly magnetic metals, the net moment's fall with pressure was within 12% of the measured one in two of them, but three times too small in YFe₂, and in 29 crystals whose d ln m/d ln V was 1 or more, another meta-GGA found no magnetic order in half, and typically differed by a factor of two in the rest."}, "notes": ["The values leave out spin–orbit coupling.", "The remaining notes are on the crystal's structure and ground state.", "r²SCAN can give a metal moments that are too large, or that the real one lacks, and can choose the wrong order."], "caution": "Some of these results are doubtful; see the notes after them.", "structure": {"cell": {"a": 5.4, "b": 20.344, "c": 5.405}, "sites": [["La", "4c", 0, 0.0679, 0.25], ["La", "4c", 0, 0.2494, 0.25], ["La", "4c", 0, 0.4314, 0.25], ["Ag", "4c", 0, 0.8447, 0.25], ["Au", "4c", 0, 0.6564, 0.25]], "relaxed_in": "r²SCAN", "starting_structure": "a calculated one from the Alexandria database"}, "values": {"log_moment_slope_with_log_volume": null, "hydrostatic_bulk_modulus_GPa": 45.1}, "ground_state": {"method": "r²SCAN", "program": "dft", "energy_above_hull_meV_per_atom": 41, "magnetic_order": "antiferromagnetic"}, "notes_on_the_results": {"notes": ["With 2% less and more volume (steps of 0.02 in ln V), and the shape and atoms relaxed, in the same magnetic order, the pressure changes by +0.91 and −0.89 GPa, which is a bulk modulus of 45.1 GPa. Each 1% of volume changes a by 0.27%, b by 0.45% and c by 0.28%.", "The integral of the spin density's size, which is 0.29 μB per atom, changes by −2.57% when squeezed and by +1.12% when stretched. Those make no single slope, as where the spin state changes. The squeezed side alone gives a d ln m/d ln V of 1.29 and the stretched side 0.56, and neither counts as a result."]}, "run_times": {"this_property": ["r²SCAN relaxation in a fixed cell, 6 runs (20 atoms, 160 k-points, spin-polarised): from 54 s (2 steps) to 2.6 min (3 steps) on 16 vCPUs, summing to 9.3 min."]}}